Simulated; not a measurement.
{"formula": "LaGaTiO5", "space_group": "C2/c", "property": "phonon spectrum", "method": {"name": "harmonic phonons by finite displacements in r²SCAN", "program": "Our DFT code for the forces and phonopy 4.13 for the interpolation, with our own scripts for the force constants and sums", "known_error": "In our tests of r²SCAN, 11 of 136 crystals with a measured structure had an imaginary mode, and in 7 crystals whose lowest mode was at 20i to 73i cm⁻¹, VASP's lay within 9 cm⁻¹ of it."}, "notes": ["The LO–TO splitting is from Born charges and ε∞ found by perturbation theory in our DFT code with r²SCAN.", "The zone's boundary is listed only where a wave doubles the cell.", "A negative frequency is an imaginary one.", "Wavevectors q are in the reciprocal axes of the conventional cell. After ≡ comes the shortest equivalent one.", "The remaining notes are on the crystal's structure and ground state.", "In a wide-gap oxide of Ti, V, Nb, Ta, Mo or W, the gap in r²SCAN is typically 0 to 15% below the measured edge of absorption, by our tests."], "caution": "Some of these results are doubtful; see the notes after them.", "values": {"has_imaginary_modes": true, "most_imaginary_frequency_cm-1": -27, "most_imaginary_at": "q = (0, 1/2, 0)", "highest_frequency_cm-1": 823, "optical_frequencies_at_gamma_cm-1": [43, 57, 93, 102, 120, 143, 144, 147, 173, 196, 198, 203, 204, 226, 246, 248, 267, 286, 295, 306, 316, 330, 332, 332, 336, 363, 371, 386, 401, 410, 415, 421, 447, 475, 492, 536, 573, 606, 609, 627, 651, 664, 732, 758, 822], "frequencies_at_zone_boundary_cm-1": {"q = (1/2, 1/2, 0)": [22, 71, 78, 92, 100, 107, 119, 126, 153, 154, 162, 169, 174, 200, 206, 216, 231, 252, 260, 266, 274, 284, 301, 309, 318, 318, 332, 358, 363, 379, 396, 406, 412, 431, 451, 472, 477, 499, 557, 584, 627, 633, 645, 662, 711, 746, 750, 821], "q = (1, 0, 0) ≡ (0, 1, 0)": [26, 29, 86, 98, 101, 116, 128, 137, 137, 146, 165, 182, 200, 204, 225, 228, 239, 251, 252, 269, 274, 287, 299, 300, 315, 319, 334, 343, 344, 388, 403, 407, 409, 429, 460, 468, 474, 509, 549, 598, 601, 640, 653, 668, 723, 730, 753, 813], "q = (1/2, 1/2, 1/2)": [32, 58, 85, 106, 113, 118, 122, 131, 134, 162, 182, 182, 197, 211, 216, 248, 249, 256, 260, 272, 278, 284, 312, 326, 332, 340, 342, 357, 371, 374, 384, 389, 410, 413, 425, 448, 518, 519, 578, 586, 597, 631, 652, 668, 716, 731, 792, 808], "q = (0, 0, 1/2)": [44, 44, 80, 80, 108, 108, 123, 123, 155, 155, 192, 192, 209, 209, 212, 212, 229, 229, 268, 268, 306, 306, 315, 315, 333, 333, 363, 363, 365, 365, 388, 388, 408, 408, 438, 438, 507, 507, 582, 582, 631, 631, 638, 638, 735, 735, 810, 810], "q = (1, 0, 1/2) ≡ (0, 1, 1/2)": [60, 60, 98, 98, 116, 116, 133, 133, 164, 164, 189, 189, 201, 201, 232, 232, 258, 258, 265, 265, 278, 278, 309, 309, 331, 331, 362, 362, 374, 374, 385, 385, 419, 419, 423, 423, 515, 515, 583, 583, 621, 621, 656, 656, 725, 725, 793, 793]}, "dispersion_cm-1": {"(ζ, 0, 0)": {"ζ = 0": [0, 0, 0, 43, 67, 96, 102, 120, 143, 144, 147, 190, 196, 198, 203, 221, 226, 246, 248, 286, 290, 306, 316, 321, 332, 332, 336, 363, 366, 371, 401, 410, 415, 421, 447, 475, 486, 492, 536, 606, 609, 627, 651, 655, 732, 737, 758, 822], "ζ = 1/2*": [37, 56, 80, 92, 92, 108, 128, 142, 144, 153, 165, 175, 183, 190, 203, 225, 231, 245, 251, 265, 275, 296, 307, 311, 315, 317, 341, 358, 375, 378, 387, 390, 404, 428, 456, 466, 480, 521, 547, 586, 633, 635, 640, 658, 725, 739, 744, 821], "ζ = 1": [26, 29, 86, 98, 101, 116, 128, 137, 137, 146, 165, 182, 200, 204, 225, 228, 239, 251, 252, 269, 274, 287, 299, 300, 315, 319, 334, 343, 344, 388, 403, 407, 409, 429, 460, 468, 474, 509, 549, 598, 601, 640, 653, 668, 723, 730, 753, 813]}, "(0, ζ, 0)": {"ζ = 0": [0, 0, 0, 43, 57, 93, 102, 120, 143, 145, 147, 173, 196, 198, 203, 204, 226, 248, 267, 286, 289, 295, 307, 330, 332, 332, 336, 351, 371, 386, 387, 410, 415, 420, 447, 475, 477, 492, 561, 573, 606, 627, 651, 664, 719, 744, 758, 822], "ζ = 5/12*": [-28, 35, 63, 80, 90, 105, 114, 120, 136, 149, 151, 171, 199, 199, 205, 210, 220, 249, 259, 284, 285, 298, 303, 317, 326, 333, 344, 349, 359, 371, 381, 409, 420, 437, 447, 472, 484, 488, 560, 579, 608, 630, 658, 661, 716, 739, 761, 819], "ζ = 1/2": [-27, 43, 69, 84, 98, 112, 119, 125, 133, 147, 159, 170, 194, 200, 209, 214, 218, 253, 258, 284, 287, 294, 302, 312, 317, 336, 342, 357, 357, 365, 383, 416, 418, 443, 446, 472, 481, 487, 557, 582, 607, 631, 660, 660, 721, 734, 757, 818], "ζ = 1": [26, 29, 86, 98, 101, 116, 128, 137, 137, 146, 165, 182, 200, 204, 225, 228, 239, 251, 252, 269, 274, 287, 299, 300, 315, 319, 334, 343, 344, 388, 403, 407, 409, 429, 460, 468, 474, 509, 549, 598, 601, 640, 653, 668, 723, 730, 753, 813]}, "(0, 0, ζ)": {"ζ = 0": [0, 0, 0, 43, 65, 102, 120, 131, 144, 147, 166, 186, 196, 198, 203, 208, 226, 246, 248, 282, 286, 306, 316, 326, 331, 332, 336, 363, 371, 383, 401, 410, 415, 421, 426, 447, 492, 536, 570, 606, 609, 627, 642, 651, 732, 758, 762, 822], "ζ = 1/8*": [-8, 24, 41, 50, 71, 104, 114, 140, 141, 149, 170, 188, 195, 201, 207, 209, 224, 244, 246, 281, 284, 307, 317, 327, 331, 334, 337, 363, 370, 383, 397, 410, 414, 417, 425, 450, 494, 531, 571, 600, 615, 628, 641, 650, 732, 750, 772, 822], "ζ = 1/4*": [15, 41, 63, 67, 89, 108, 109, 135, 151, 152, 181, 191, 194, 206, 211, 220, 225, 236, 244, 273, 287, 308, 319, 325, 331, 336, 341, 363, 368, 382, 388, 408, 409, 413, 426, 452, 498, 520, 574, 593, 621, 630, 639, 648, 733, 743, 785, 821], "ζ = 1/2": [44, 44, 80, 80, 108, 108, 123, 123, 155, 155, 192, 192, 209, 209, 212, 212, 229, 229, 268, 268, 306, 306, 315, 315, 333, 333, 363, 363, 365, 365, 388, 388, 408, 408, 438, 438, 507, 507, 582, 582, 631, 631, 638, 638, 735, 735, 810, 810]}}, "density_of_states": {"bin_width_cm-1": 50, "percent_of_modes": [2, 6, 10, 9, 9, 9, 11, 9, 8, 2, 4, 3, 5, 3, 4, 2, 2], "percent_imaginary": 0.1}, "mean_frequency_cm-1": null, "zero_point_energy_meV_per_atom": null, "vibrational_entropy_J_per_K_mol_atoms": null, "isochoric_heat_capacity_J_per_K_mol_atoms": null}, "structure": {"cell": {"a": 6.709, "b": 9.115, "c": 7.216, "beta": 112.3}, "sites": [["La", "4e", 0, 0.3304, 0.25], ["Ga", "4e", 0, 0.6842, 0.25], ["Ti", "4a", 0, 0, 0], ["O", "4e", 0, 0.0655, 0.25], ["O", "8f", 0.1034, 0.2029, 0.5965], ["O", "8f", 0.1937, 0.4435, 0.9256]], "relaxed_in": "r²SCAN", "starting_structure": "a calculated one from the Alexandria database"}, "ground_state": {"method": "r²SCAN", "program": "our DFT code", "energy_above_hull_meV_per_atom": 30, "magnetic_order": "none"}, "notes_on_the_results": {"notes": ["The force constants are from frozen waves at 6 distinct wavevectors, on a superlattice that is at least 11 Å across. One more wave was calculated, where the interpolation was imaginary.", "There are imaginary modes at 1 of the 7 wavevectors that were calculated. The lowest calculated mode is 27i cm⁻¹ at q = (0, 1/2, 0). It has 66% of its kinetic energy on La, 15% on O and 11% on Ti, and moves the atoms mostly along c. La moves furthest. So the crystal would distort at 0 K, unless zero-point motion prevents it. Heat can make such a structure stable, which harmonic phonons can't show.", "The optical frequencies at Γ are without the shift of the longitudinal modes, which takes none above the highest.", "The sums over the modes don't count as values, since they need every mode to be real. With every imaginary mode taken as a real one of the same size, the sums over the zone give a mean frequency of 350 cm⁻¹, a zero-point energy of 65.1 meV per atom, and at 298 K an entropy of 20.5 and a heat capacity of 19.2 J/(K·mol of atoms). The lowest gap in the spectrum runs from 672 to 711 cm⁻¹.", "The dispersion's lines are in the reciprocal axes of the conventional cell, and run from Γ up to the wave that doubles the primitive cell. A point with * is interpolated, which is least sure for the lowest branches, and can make a real mode imaginary. At ζ = 0 the longitudinal modes have their shift for that direction. A mode with * that lies below the lowest calculated one may be the interpolation's own error. Here the interpolation may well make the lowest modes too soft."]}, "run_times": {"this_property": ["Our DFT code, r²SCAN single point, 2 runs (16 atoms): 25 s (96 k-points) and 49 s (80 k-points) on 4 vCPUs (Intel Xeon).", "Our DFT code, r²SCAN single point, 135 runs: from 7 s (16 atoms, 96 k-points) to 37 s (64 atoms, 20 k-points) on 16 vCPUs (AMD EPYC), summing to 44 min.", "Our DFT code, r²SCAN DFPT permittivity and Born charges with their ground state (16 atoms, 48 k-points, further k-points of its own for the field's response): 16 s on 16 vCPUs (AMD EPYC).", "phonopy, phonon spectrum and thermal properties from given force constants (16 atoms): 6 s on 4 vCPUs (AMD EPYC).", "phonopy, phonon density of states from given force constants (16 atoms): 3 s on 4 vCPUs (AMD EPYC).", "phonopy, phonon dispersion from given force constants (16 atoms): 2 s on 4 vCPUs (AMD EPYC).", "Together these used 12 vCPU-hours."]}}